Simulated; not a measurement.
{"formula": "K3Bi5Cu2S10", "space_group": "Pnnm", "property": "Bader charges", "method": {"name": "r²SCAN+rVV10, with Bader's analysis of the density", "program": "our DFT code", "known_error": "In our tests on over 100 crystals, our DFT code's and VASP's mean charges of an element differed by 0.01 e in the median, and by about 0.3 e at most, in perchlorates, where our DFT code's match a calculation with all the electrons."}, "notes": ["A Bader charge is not an oxidation state: in a salt it's usually smaller, and in an alloy it also counts how the atoms share the space.", "Our own script averages the atoms' charges, and gives any maximum of the density on a bond between two like atoms of a non-metal or metalloid to those atoms.", "The values leave out spin–orbit coupling.", "The remaining notes are on the crystal's structure and ground state.", "The ground state's band edges weren't searched for again with spin–orbit coupling, so its gap with that may be too wide. The ground state's two gaps alone don't show whether spin–orbit coupling has inverted the bands.", "r²SCAN+rVV10 puts Cu's and Ag's filled d levels too high, so such a compound's gap is typically 0.6 to 1.1 eV too narrow, and can close.", "With spin–orbit coupling a gap in r²SCAN+rVV10 is usually too narrow, unless the bands are inverted, so it needn't be nearer the real one than the gap without."], "values": {"mean_charges_e": {"K": 0.82, "Bi": 1.36, "Cu": 0.46, "S": -1.02}, "mean_basin_volumes_Å3": {"K": 21.2, "Bi": 21.8, "Cu": 14.2, "S": 30.1}}, "structure": {"cell": {"a": 14.16, "b": 17.632, "c": 4.017}, "sites": [["K", "2a", 0, 0, 0], ["K", "4g", 0.4745, 0.2472, 0], ["Bi", "2c", 0, 0.5, 0], ["Bi", "4g", 0.2704, 0.6043, 0], ["Bi", "4g", 0.2794, 0.9029, 0], ["Cu", "4g", 0.2159, 0.2534, 0], ["S", "4g", 0.0935, 0.3589, 0], ["S", "4g", 0.1145, 0.1493, 0], ["S", "4g", 0.1994, 0.7652, 0], ["S", "4g", 0.34, 0.4622, 0], ["S", "4g", 0.3762, 0.0552, 0]], "relaxed_in": "r²SCAN+rVV10", "starting_structure": "a measured one from the Crystallography Open Database"}, "ground_state": {"method": "r²SCAN+rVV10", "program": "our DFT code", "energy_above_hull_meV_per_atom": 4, "magnetic_order": "none"}, "run_times": {"this_property": ["Our DFT code, r²SCAN+rVV10 single point with Bader charges (40 atoms, 60 k-points): 53 s on 16 vCPUs (AMD EPYC)."]}}